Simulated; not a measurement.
{"formula": "Cu2Sn", "space_group": "P4/nmm", "property": "optical response and colour of a metal", "method": {"name": "r²SCAN", "program": "dft", "known_error": "In our tests on 21 metals, its reflectance near 633 nm missed the measured one by 4 percentage points in the median, but by 19 to 28 in copper, TiN and AuAl₂, and in an earlier test by 38 in VN."}, "notes": ["The spectrum is that of independent particles, without local fields or spin–orbit coupling. The free electrons' damping isn't calculated, but taken as 0.1 eV. The transitions between bands are smeared by 0.1 eV, and their lifetimes, which would smooth peaks and dips, are left out.", "A reflectance is a flat surface's at normal incidence, and the colour is that of its mirror reflection in daylight. They and ε are means over polarisations. The film is free-standing and has that mean ε, and the sunlight is AM1.5G. The sphere is far smaller than the wavelength, and a value for a range is a mean over photon energy. The dip is the lowest clear local minimum from 390 to 750 nm, and its place is only rough.", "r²SCAN puts the filled d bands of Cu too high, so any transitions from them begin too low, in a true metal by some tenths of an eV.", "The lowest plasmon is taken as the first energy at which ε₁ rises through zero with an ε₂ under 2, or under 5 if that zero is sharp. The strongest peak of energy loss can lie far higher. Over 8 eV ε₁ often grazes zero, so the plasmon can be many eV wide, and another zero could have counted. Its energy hasn't been tested against measurement.", "The remaining notes are on the crystal's structure and ground state.", "r²SCAN puts grey tin, the reference for Sn, about 0.1 eV per atom too far below white tin, the metal (against the real difference in Mehl et al., arXiv:2010.07168). So a metal's formation energy can be about 0.1 eV too high for each Sn atom, as our fit to measured intermetallics also finds, with a wide scatter. That changes its energy above the hull only where elemental Sn is a competing phase."], "structure": {"origin_choice": 2, "cell": {"a": 3.9, "c": 6.191}, "sites": [["Cu", "2a", 0.75, 0.25, 0], ["Cu", "2c", 0.25, 0.25, 0.2618], ["Sn", "2c", 0.25, 0.25, 0.6889]], "relaxed_in": "r²SCAN", "starting_structure": "a calculated one from the Alexandria database"}, "values": {"unscreened_plasma_energy_of_free_electrons_eV": 8.24, "least_unscreened_plasma_energy_over_polarisations_eV": 7.61, "polarisation_of_plasmon_and_onset": "across c", "lowest_plasmon_eV": 14.64, "interband_onset_eV": null, "reflectance_percent": {"450 nm": 63, "550 nm": 57, "633 nm": 75, "650 nm": 77}, "permittivity_at_633_nm": {"ε1": -12, "ε2": 10}, "dip_in_reflectance": {"wavelength_nm": 550, "reflectance_percent": 57}, "interband_ε2": {"0.5 eV": 42, "0.75 eV": 57, "1 eV": 27, "1.25 eV": 15, "1.5 eV": 10, "2 eV": 9.4, "3 eV": 11, "5 eV": 6.7}, "plasmonic_quality_−ε1/ε2_at_633_nm": 1.2, "colour_CIELAB": {"L*": 82, "a*": 9, "b*": -2, "C*": 9}, "sunlight_absorbed_by_an_opaque_piece_percent": 23, "daylight_through_a_10_nm_film_percent": 30, "width_of_hyperbolic_range_eV": 0.0, "absorption_of_a_small_sphere_in_water_um2_per_um3": {"400 to 700 nm": 16, "700 to 1350 nm": 2.4}, "mean_interband_ε2_from_800_to_2500_nm": 31}, "ground_state": {"method": "r²SCAN", "program": "dft", "energy_above_hull_meV_per_atom": 39, "magnetic_order": "none"}, "notes_on_the_results": {"notes": ["The free electrons' plasma energy is 8.24 eV (8.5 across c and 7.6 along c). The plasmon is given for light polarised across c, where the crystal conducts best. With the transitions between bands, the lowest plasmon lies at 14.64 eV, where that polarisation's ε₁ rises through zero and ε₂, with the free electrons' part, is 0.70.", "Up to 8 eV, the mean ε₂ of the transitions between bands has local peaks of 61 at 0.7 eV and 16 at 2.6 eV. For light polarised across c, the ε₂ of the transitions between bands is already over 1 at 0.3 eV, the lowest energy that is looked at, so no onset is given. A clear window, in which it stays under 1 just above the plasmon, is looked for only where the plasmon lies under 5 eV.", "At 633 nm, by axis, ε is −14 + 7.1i across c and −8.9 + 17i along c. Depending on the polarisation, it reflects 80% across c and 63% along c, a contrast of 17 points.", "Between 0.5 and 5 eV, a small sphere of it in water absorbs with its most prominent peak at 2.16 eV, where its cross-section for each volume is 19 μm² per μm³ and ε is −6.9 + 9.6i for the polarisation that absorbs most. By 5 eV that cross-section has risen further, to 80. The sphere's plasmon needs ε₁ near −3.5 and a small ε₂."]}, "run_times": {"this_property": ["r²SCAN single point with independent-particle optics (6 atoms, 640 k-points, 29 empty bands): 9.4 min on 4 vCPUs (AMD EPYC)."]}}